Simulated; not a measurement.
{"formula": "LiCl3", "space_group": "P2_1/m", "property": "refractive index and optical absorption", "method": {"name": "r²SCAN+rVV10 by independent particles, moved to HSE06's gap, without excitons, local fields, phonons or spin–orbit coupling", "program": "dft", "known_error": "In our tests on 54 crystals with direct gaps over 1.2 eV, it missed the refractive index measured below the gap by 3% on average, while Abbe numbers were about a quarter too high, and absorption near the edge was often only half the measured."}, "notes": ["Local fields would lower the index and the absorption most for light polarised perpendicular to its layers. In our tests on four layered semiconductors, that index less the one within the layers was 0.2 to 0.6 too high, so a large birefringence may be half the real one, and a small one many times too small or of the wrong sign.", "The onsets share the error of HSE06's gap. In our tests on 150 semiconductors to which it gave 1 to 4 eV, HSE06 missed the measured gap by 0.3 eV on average, and was up to about 1 eV too narrow in ionic ones.", "Coordinates of k are in the reciprocal axes of the conventional cell.", "The remaining notes are on the crystal's structure and ground state.", "The gap of a halide in r²SCAN+rVV10 is typically 25 to 35% too narrow, by our tests."], "caution": "The crystal's structure or ground state is in some doubt; see the notes after the results.", "structure": {"cell": {"a": 4.804, "b": 3.797, "c": 10.077, "beta": 105.31}, "sites": [["Li", "2e", 0.2166, 0.25, 0.446], ["Cl", "2e", 0.2453, 0.25, 0.9138], ["Cl", "2e", 0.6962, 0.25, 0.4029], ["Cl", "2e", 0.8488, 0.25, 0.7847]], "relaxed_in": "r²SCAN+rVV10", "starting_structure": "a calculated one from the Alexandria database"}, "values": {"refractive_index_at_long_wavelengths": 1.76, "electronic_permittivity": 3.11, "refractive_index_at_589_nm": 1.81, "refractive_index_at_589_nm_by_polarisation": {"at 23° from c": 1.62, "along b": 1.67, "at 39° from a": 2.1}, "birefringence_at_long_wavelengths": 0.424, "birefringence_at_589_nm": 0.481, "abbe_number": 22, "onset_of_direct_absorption_at_1_per_μm_eV": 3.56, "onset_above_band_gap_eV": 0.03, "onset_of_direct_absorption_at_10_per_μm_eV": 4.22, "direct_absorption_at_589_nm_per_μm": 0, "efficiency_of_an_ideal_solar_cell_0.5_μm_thick_by_direct_absorption_percent": 1.0}, "ground_state": {"method": "r²SCAN+rVV10", "program": "dft", "energy_above_hull_meV_per_atom": 57, "magnetic_order": "none"}, "notes_on_the_results": {"notes": ["Every transition is moved up by 1.21 eV, which makes the least direct gap 3.56 eV, as in HSE06. The band gap in HSE06 is 3.53 eV, and without phonons nothing is absorbed between the two.", "The transition across r²SCAN+rVV10's least direct gap, at a point near k = (0.22, 0, 0.33), is weak: its Kane energy 2|p|²/m is 0.15 eV, as a mean over polarisations. No transition at that point up to 3.0 eV higher has a mean Kane energy of 1 eV.", "Some polarisation reaches 1 per μm at 3.56 eV, and at 3.83 eV all of them do, a spread of 0.27 eV. The first polarisation lies along b and the last nearly perpendicular to the ab plane, 90° apart.", "Up to 11 eV, the mean ε₂, smoothed by 0.1 eV, has peaks of 2.0 at 4.7 eV, 0.30 at 8.2 eV, 3.8 at 8.9 eV and 4.9 at 10.3 eV.", "The remaining notes are on the crystal's structure and ground state.", "The crystal's relaxation moved far from the starting structure."]}, "run_times": {"this_property": ["HSE06 single point with band energies (8 atoms, 60 k-points, bands at 9 k-points): 14 s on 16 vCPUs (Intel Xeon).", "r²SCAN+rVV10 single point with independent-particle optics (8 atoms, 100 k-points, 50-point k-mesh for the optics, 58 bands, k·p interpolation between the k-points): 26 s on 4 vCPUs (Intel Xeon).", "r²SCAN+rVV10 single point with independent-particle optics (8 atoms, 100 k-points, 1 k-point for the optics, 14 empty bands): 17 s on 4 vCPUs (Intel Xeon).", "Together these used 6.6 vCPU-minutes."]}}